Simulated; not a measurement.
{"series": "Loss of Cl from ZrClₙ(NMe2)₄₋ₙ as a radical, in the gas", "what_changes": "the number of Cl ligands, n", "about": "These values are gathered from the members' own records, and the series may have further members that aren't given here. A pair of members is compared in the methods that have both. The methods disagree on it if two put it in opposite orders, each by more than any stated margin, and it's otherwise too close to tell if one is within that margin. Signs are counted likewise. A percentage is null where the mean size is within the margin. Agreement between methods doesn't show that they're right.", "quantities": [{"quantity": "the reaction's enthalpy at 298 K, in kJ/mol", "methods_and_checks": ["Single points, in Gaussian bases, on PBE0-D3(BJ) structures, with shared vibrational and spin–orbit terms. CCSD(T) is in a triple-zeta basis, with MP2's correction to quadruple zeta. A member may never have been made. The check that follows covers only the members that are marked as within it. On 30 measured transition metals' bond enthalpies (nearly all to F, Cl or methyl, and none of them to Zr or Hf), ωB97M-V is off by a mean of 18 kJ/mol (4.8%), and passes the marks that were set beforehand."], "members": [{"member": "ZrCl(NMe2)3", "ωB97M-V": 531.8, "PBE0-D3(BJ)": 520.0, "r²SCAN-D4": 524.5, "ωB97M(2)": 528.4, "CCSD(T)": 521.7}, {"member": "ZrCl2(NMe2)2", "ωB97M-V": 509.1, "PBE0-D3(BJ)": 500.4, "r²SCAN-D4": 505.3, "ωB97M(2)": 506.7, "CCSD(T)": 500.7}, {"member": "ZrCl3(NMe2)", "ωB97M-V": 487.5, "PBE0-D3(BJ)": 483.2, "r²SCAN-D4": 488.8, "ωB97M(2)": 486.2, "CCSD(T)": 481.4}, {"member": "ZrCl4", "ωB97M-V": 473.1, "PBE0-D3(BJ)": 473.3, "r²SCAN-D4": 481.3, "ωB97M(2)": 473.0, "CCSD(T)": 469.7}], "agreement": {"margin": 4.0, "all methods": {"on_each_member's_sign": {"agree": 4, "disagree": 0}, "on_each_pair's_order": {"agree": 6, "disagree": 0}}, "PBE0-D3(BJ) against ωB97M-V": {"on_each_member's_sign": {"agree": 4, "disagree": 0}, "on_each_pair's_order": {"agree": 6, "disagree": 0}, "mean_difference": -6.15, "mean_absolute_difference_as_percent_of_the_mean_size": 1.2, "mean_absolute_difference_in_changes_between_members_as_percent_of_their_mean_size": 20.4}, "r²SCAN-D4 against ωB97M-V": {"on_each_member's_sign": {"agree": 4, "disagree": 0}, "on_each_pair's_order": {"agree": 6, "disagree": 0}, "mean_difference": -0.4, "mean_absolute_difference_as_percent_of_the_mean_size": 1.0, "mean_absolute_difference_in_changes_between_members_as_percent_of_their_mean_size": 26.1}, "ωB97M(2) against ωB97M-V": {"on_each_member's_sign": {"agree": 4, "disagree": 0}, "on_each_pair's_order": {"agree": 6, "disagree": 0}, "mean_difference": -1.8, "mean_absolute_difference_as_percent_of_the_mean_size": 0.4, "mean_absolute_difference_in_changes_between_members_as_percent_of_their_mean_size": 5.6}, "CCSD(T) against ωB97M-V": {"on_each_member's_sign": {"agree": 4, "disagree": 0}, "on_each_pair's_order": {"agree": 6, "disagree": 0}, "mean_difference": -7.0, "mean_absolute_difference_as_percent_of_the_mean_size": 1.4, "mean_absolute_difference_in_changes_between_members_as_percent_of_their_mean_size": 11.3}}}, {"quantity": "the length of the bond that breaks, in Å", "methods_and_checks": ["Relaxed in PBE0-D3(BJ), in the DFT code. On 33 measured gas-phase bond lengths, PBE0-D3(BJ) is off by a mean of 0.009 Å (0.5%), and passes the marks that were set beforehand."], "members": [{"member": "ZrCl(NMe2)3", "PBE0-D3(BJ)": 2.417}, {"member": "ZrCl2(NMe2)2", "PBE0-D3(BJ)": 2.387}, {"member": "ZrCl3(NMe2)", "PBE0-D3(BJ)": 2.353}, {"member": "ZrCl4", "PBE0-D3(BJ)": 2.316}]}]}